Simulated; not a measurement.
{"formula": "RbSH", "space_group": "R3m", "property": "orbital make-up of the electronic states", "method": {"name": "r²SCAN+rVV10, with Löwdin's projections of the states", "program": "our DFT code", "known_error": "In our tests on 61 crystals, our DFT code and VASP agreed within 0.05 eV on a centre and 1 point on a share nine times in ten, but another choice of orbitals often changes a share by 10 to 60% of itself, and typically moves a centre by 0.1 eV, or by 0.3 for an early metal's d and 0.7 for a metal's p."}, "notes": ["Our DFT code projects the states on free atoms' orbitals, made orthogonal by Löwdin's method, and our own script averages over energy, so counts and shares are approximate.", "A shell's centre is the mean energy of the middle 80% of its filled states, over all its element's atoms, and its marks are the means around their 10% and 90% points. Its count includes its share of the bonds, so a formally empty shell has one too.", "Energies are from the valence-band top, and states are counted down to −12 eV, or −17 for Rb 4p and S 3p. A shell may have gaps between its marks, so its centre is a mean and needn't be a level. Weight in a distant band can pull a mark far out, and the centre too.", "The shares of the highest filled and the lowest empty state are means over any states that are degenerate with them. Those within 0.3 eV can differ, since a flatter band nearby can outweigh that state.", "These states are calculated without spin–orbit coupling, which would split Rb 4p.", "The remaining notes are on the crystal's structure and ground state.", "The gap in r²SCAN+rVV10 is typically 20 to 30% too narrow, by our tests."], "caution": "Some of these results are doubtful; see the notes after them.", "values": {"filled_shells": {"Rb 4p": {"electrons_per_atom": 6.0, "centre_eV": -9.78, "lower_mark_eV": -9.9, "upper_mark_eV": -9.6}, "H 1s": {"electrons_per_atom": 0.6, "centre_eV": -5.37, "lower_mark_eV": -12.0, "upper_mark_eV": -3.8}, "S 3p": {"electrons_per_atom": 5.0, "centre_eV": -1.16, "lower_mark_eV": -4.1, "upper_mark_eV": -0.3}}, "shares_within_0.3_eV_of_the_valence_band_top_percent": {"S 3p": 97, "the rest": 3}, "shares_within_0.3_eV_of_the_conduction_band_bottom_percent": {"S 3p": 6, "H 1s": 6, "the rest": 88}, "shares_of_the_highest_filled_state_percent": {"S 3p": 98, "the rest": 2}, "shares_of_the_lowest_empty_state_percent": {"H 1s": 5, "S 3p": 4, "the rest": 91}}, "structure": {"cell": {"a": 5.181, "c": 9.881}, "sites": [["Rb", "3a", 0, 0, 0], ["H", "3a", 0, 0, 0.3657], ["S", "3a", 0, 0, 0.5019]], "relaxed_in": "r²SCAN+rVV10", "starting_structure": "a calculated one from the Alexandria database"}, "ground_state": {"method": "r²SCAN+rVV10", "program": "our DFT code", "energy_above_hull_meV_per_atom": 16, "magnetic_order": "none"}, "notes_on_the_results": {"notes": ["The highest energy at which Rb 4p holds most of the states is −9.51 eV, and the next band begins 5.00 eV above that.", "The rest of the states lies in shells that aren't named, such as most elements' outer s, or in no orbital, as between the atoms. At the conduction-band bottom it is so large that the named shells are a poor description. Most metals' empty p shells aren't projected on, so their neighbours' counts and shares take in part of that weight.", "The remaining notes are on the crystal's structure and ground state.", "The crystal lies 16 meV per atom above another structure of this formula, one built by analogy with a form of CsHS, in space group I4/m."]}, "run_times": {"this_property": ["Our DFT code, r²SCAN+rVV10 single point with density of states (3 atoms, 6×6×6 k-mesh, 14×14×14 k-mesh for the density of states): 21 s on 4 vCPUs (Intel Xeon)."]}}